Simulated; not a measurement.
{"formula": "Ba5Rh2Zn5", "space_group": "C2/m", "property": "optical response and colour of a metal", "method": {"name": "r²SCAN", "program": "dft", "known_error": "In our tests on 21 metals, its reflectance near 633 nm missed the measured one by 4 percentage points in the median, but by 19 to 28 in copper, TiN and AuAl₂, and in an earlier test by 38 in VN."}, "notes": ["The spectrum is that of independent particles, without local fields or spin–orbit coupling. The free electrons' damping isn't calculated, but taken as 0.1 eV. The transitions between bands are smeared by 0.1 eV, and their lifetimes, which would smooth peaks and dips, are left out.", "A reflectance is a flat surface's at normal incidence, and the colour is that of its mirror reflection in daylight. They and ε are means over polarisations. The film is free-standing and has that mean ε, and the sunlight is AM1.5G. The sphere is far smaller than the wavelength, and a value for a range is a mean over photon energy. The dip is the lowest clear local minimum from 390 to 750 nm, and its place is only rough.", "The lowest plasmon is taken as the first energy at which ε₁ rises through zero with an ε₂ under 2, or under 5 if that zero is sharp. The strongest peak of energy loss can lie far higher. Over 8 eV ε₁ often grazes zero, so the plasmon can be many eV wide, and another zero could have counted. Its energy hasn't been tested against measurement."], "values": {"unscreened_plasma_energy_of_free_electrons_eV": 2.66, "least_unscreened_plasma_energy_over_polarisations_eV": 1.92, "polarisation_of_plasmon_and_onset": "in the direction in which the crystal conducts best", "lowest_plasmon_eV": 10.12, "interband_onset_eV": null, "reflectance_percent": {"450 nm": 50, "550 nm": 51, "633 nm": 54, "650 nm": 54}, "permittivity_at_633_nm": {"ε1": -4.1, "ε2": 14}, "dip_in_reflectance": {"wavelength_nm": 480, "reflectance_percent": 50}, "interband_ε2": {"0.5 eV": 52, "0.75 eV": 36, "1 eV": 28, "1.25 eV": 21, "1.5 eV": 18, "2 eV": 13, "3 eV": 8.1, "5 eV": 3.4}, "plasmonic_quality_−ε1/ε2_at_633_nm": 0.3, "colour_CIELAB": {"L*": 77, "a*": 2, "b*": 1, "C*": 2}, "sunlight_absorbed_by_an_opaque_piece_percent": 43, "daylight_through_a_10_nm_film_percent": 35, "width_of_hyperbolic_range_eV": 0.0, "absorption_of_a_small_sphere_in_water_um2_per_um3": {"400 to 700 nm": 25, "700 to 1350 nm": 7.5}, "mean_interband_ε2_from_800_to_2500_nm": 30}, "structure": {"cell": {"a": 17.237, "b": 4.388, "c": 12.61, "beta": 128.92}, "sites": [["Ba", "2a", 0, 0, 0], ["Ba", "4i", 0.308, 0, 0.4235], ["Ba", "4i", 0.3886, 0, 0.1924], ["Rh", "4i", 0.3873, 0, 0.7412], ["Zn", "2c", 0, 0, 0.5], ["Zn", "4i", 0.0751, 0, 0.3134], ["Zn", "4i", 0.2983, 0, 0.8386]], "relaxed_in": "r²SCAN", "starting_structure": "a calculated one from the Alexandria database"}, "ground_state": {"method": "r²SCAN", "program": "dft", "energy_above_hull_meV_per_atom": 60, "magnetic_order": "none"}, "notes_on_the_results": {"notes": ["The free electrons' plasma energy is 2.66 eV (3.2 at 49° from a, 2.7 along b and 1.9 at 10° from c). The plasmon is given for light polarised in the direction in which the crystal conducts best. That polarisation's ε₁ first rises through zero at 4.08 eV, but with an ε₂ of 2.7 that is too damped to count as a plasmon. With such a loss a zero counts only if its width is under a fifth of its energy, and this one's width is 1.06 eV. The lowest zero that is sharp, or has little loss, is the plasmon at 10.12 eV.", "For light polarised in the direction in which the crystal conducts best, the ε₂ of the transitions between bands is already over 1 at 0.3 eV, the lowest energy that is looked at, so no onset is given. A clear window, in which it stays under 1 just above the plasmon, is looked for only where the plasmon lies under 5 eV.", "At 633 nm, by axis, ε is −7.4 + 16i along b, −3.3 + 15i at 25° from a and −1.6 + 11i at 64° from c. Depending on the polarisation, the reflectance runs from 47 to 61%, a contrast of 14 points.", "Between 0.5 and 5 eV, a small sphere of it in water absorbs with its most prominent peak at 3.96 eV, where its cross-section for each volume is 98 μm² per μm³ and ε is −2.2 + 2.7i for the polarisation that absorbs most. The sphere's plasmon needs ε₁ near −3.5 and a small ε₂.", "From 4.06 eV to 5.66 eV, ε₁ is negative for one polarisation and positive for another, and that is the widest of several such stretches. But to count as hyperbolic it has to be larger in size than ε₂ in both, and no such range is 0.05 eV wide. Within that stretch it comes nearest at 4.48 eV, where ε is −2.1 + 3.2i at 20° from c and 1.3 + 3.6i at 59° from a."]}, "run_times": {"this_property": ["r²SCAN single point with independent-particle optics (12 atoms, 180 k-points, 90-point k-mesh for the optics, 209 bands, k·p interpolation between the k-points): 97 s on 16 vCPUs (Intel Xeon)."]}}